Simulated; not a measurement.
{"material": "amorphous SiO₂/largely crystalline HfO₂ with an oxide layer of 50% Sr and 50% Ta", "family": "dipole layers between amorphous silica and largely crystalline hafnia", "design": {"dopant": "Ta", "codopant": "Sr", "share": 50}, "added_cations_1e14_per_cm2": {"Sr": 3.63, "Ta": 3.63}, "method": "Learned potentials made this structure. NEP89 quenched the two films, and PET-MAD relaxed them, and then, with every mass set to 25 u, melted the middle of the stack at 5000 K, held it at 3200 K for 4.5 ps, cooled it to 1400 K in 9 ps and then to 100 K, and relaxed it. r²SCAN at 500 eV (PAW, Γ point, dipole correction) then relaxed it for up to 12 steps, towards 0.12 eV/Å. Atoms tagged 0 stayed where the potentials put them, and those tagged 2 moved as one body. The undoped stacks' and crystalline oxides' values were calculated beforehand in the DFT code, with the same PAW files. A threshold shift is the vacuum step of a blank, which is the same stack with a layer of HfO₂, less this stack's.", "check_against_measurements": "This method missed its check: for six elements, differences between mean shifts were 0.32 V off, where 0.25 was allowed and predicting no change gives 0.44. That supports a large change's direction, and not its size. The other quantities are unchecked. Measured with Sr alone, in other stacks: the most negative of five caps of unknown dose (Kirsch et al., Applied Physics Letters, 2008), whose shifts were 0.25 to 0.6 V in size (Sivasubramani et al., VLSI Symposium 2007).", "limits": "There is no silicon channel, gate metal or fixed charge, and the layer was put at the interface by hand. The potentials have no explicit long-range electrostatics. PET-MAD's energies favour large dipoles more than r²SCAN's do, so it probably exaggerates differences between layers. The slab's free faces can set its gap. The melt's height is fixed by an assumed volume for each oxide, which the added thickness mostly repeats.", "note": "This is one small glass. Its step scatters from glass to glass by 0.6 to 1.2 V, depending on the layer, so only the mean of many is a prediction. A state's shares are as the DFT code divides it among the atoms, and another division would give other shares.", "zero_of_the_shifts": "The blank only adds HfO₂ to HfO₂, which should shift nothing, yet its vacuum step lies 0.26 ± 0.05 V from that of the stack with no layer, for an unknown cause. So the zero of these shifts is unsure by about that much, and those from the blank were mostly more negative than the measured ones.", "threshold_shift_of_all_cells_V": {"mean": -0.627, "standard_error": 0.074, "cells": 128, "mean_from_the_stack_with_no_layer": -0.362}, "r2SCAN": {"vacuum_step_hafnia_less_silica_eV": -0.854, "slab_gap_eV": 4.136, "highest_filled_state_shares": {"O": 0.94, "Si": 0.04, "Hf": 0.01, "Sr": 0.01, "Ta": 0.01}, "lowest_empty_state_shares": {"O": 0.36, "Si": 0.01, "Hf": 0.04, "Sr": 0.01, "Ta": 0.58}, "threshold_shift_V": -0.791, "largest_force_left_eV_per_angstrom": 0.082, "dopants": {"Sr": {"effective_coordination_number": 4.8, "oxygen_bond_angstrom": 2.523, "share_of_its_oxygens_on_Si": 0.42, "share_of_its_oxygens_on_Hf": 0.32}, "Ta": {"effective_coordination_number": 4.33, "oxygen_bond_angstrom": 1.894, "share_of_its_oxygens_on_Si": 0.19, "share_of_its_oxygens_on_Hf": 0.44}}, "Si_O_Si_bridges": 45, "oxygens_on_one_Si": 6, "O_O_bonds": 0}, "structure_from_the_learned_potentials": {"cell_angstrom": [10.5, 10.5, 30.0], "elements": "O O O O O O Si Si Si O O O Si O Si Si Si Si O O O O O Si O O O Si O O Si O O O Si O O O Si O O Si O O O O O Si Si O Si O O O O O Si O O Si O Si O Si Si Si O O Si O O O O Hf Hf O Hf Hf O O Hf O O O Hf O O O O O O O Hf O Hf O O O O O Hf Hf O O O Hf Hf Hf O Hf O Hf O O O Hf O Hf O O O O O Hf O O O O O Hf O O Hf O Hf O O O Hf O O Hf Hf O Sr O Sr Ta O O O O O Sr O O O Ta O O O O Ta Sr O Ta", "tags": "1100110000001101000110000111010110110110110000010000101110000101010101111222211212222121212221212122212221121111211212122121111222121111111122121111111111111111111111", "positions_angstrom": [[0.718, 5.078, 15.37], [0.017, 5.686, 12.756], [2.245, 6.961, 6.247], [9.739, 0.756, 5.46], [1.068, 1.233, 11.42], [7.093, 10.077, 10.29], [4.377, 3.445, 7.028], [8.325, 4.834, 6.808], [2.793, 5.748, 7.175], [3.972, 4.904, 6.396], [1.731, 2.239, 9.098], [9.006, 8.667, 5.788], [4.503, 9.106, 11.751], [3.119, 9.026, 12.544], [6.05, 4.673, 9.036], [8.074, 0.326, 11.315], [5.438, 9.182, 6.864], [8.047, 7.608, 6.585], [8.058, 1.578, 7.231], [2.844, 3.197, 11.41], [4.38, 7.907, 10.679], [2.16, 9.079, 7.997], [0.265, 2.458, 7.036], [9.608, 6.411, 8.819], [4.755, 3.789, 8.588], [6.888, 3.911, 10.163], [1.512, 7.331, 14.09], [0.498, 10.218, 11.387], [3.973, 8.956, 6.189], [8.481, 4.286, 12.06], [6.451, 1.424, 7.108], [8.308, 1.874, 10.943], [2.95, 5.733, 10.85], [10.213, 9.863, 7.667], [9.888, 4.893, 11.514], [0.342, 3.759, 10.857], [1.187, 9.284, 5.59], [5.54, 6.015, 9.758], [3.291, 4.661, 12.032], [9.506, 5.06, 7.921], [9.447, 6.016, 10.382], [1.124, 5.706, 13.985], [5.422, 9.258, 8.507], [1.712, 4.614, 7.647], [3.032, 2.526, 6.914], [6.487, 8.022, 6.458], [5.645, 2.652, 6.396], [3.991, 6.557, 9.936], [9.346, 2.083, 6.37], [3.34, 6.514, 8.487], [2.411, 8.58, 6.461], [6.914, 4.845, 7.655], [7.678, 0.034, 12.849], [8.411, 7.38, 8.194], [1.052, 9.393, 10.123], [9.448, 10.086, 11.07], [1.509, 2.612, 10.687], [0.404, 7.352, 8.59], [8.251, 6.157, 5.871], [1.647, 2.975, 7.669], [6.047, 0.08, 6.305], [1.942, 8.821, 13.595], [5.942, 1.275, 8.641], [7.425, 3.125, 11.502], [10.173, 9.781, 6.046], [5.713, 10.444, 9.558], [8.738, 3.546, 5.887], [4.633, 10.442, 10.788], [0.667, 8.96, 8.611], [6.424, 2.643, 12.589], [0.681, 9.521, 12.843], [4.791, 4.863, 12.491], [5.738, 6.348, 17.203], [1.978, 4.468, 23.008], [8.975, 4.461, 23.014], [0.226, 0.326, 22.716], [0.232, 7.051, 24.109], [7.245, 8.238, 20.435], [5.459, 9.456, 20.867], [7.23, 5.577, 22.729], [9.016, 0.281, 19.053], [7.23, 0.328, 22.723], [5.481, 5.907, 24.54], [0.211, 3.048, 22.525], [3.728, 1.798, 24.109], [8.634, 6.563, 17.044], [1.976, 0.658, 24.526], [7.163, 1.663, 18.624], [5.475, 3.096, 24.493], [1.921, 9.413, 20.854], [1.987, 8.351, 24.472], [3.746, 8.3, 22.521], [0.223, 1.799, 24.108], [0.399, 6.66, 18.712], [3.736, 7.053, 24.108], [9.074, 4.243, 20.732], [8.982, 8.348, 24.486], [6.955, 5.868, 14.587], [1.982, 5.911, 24.532], [1.97, 3.098, 24.475], [5.482, 9.713, 23.004], [0.147, 8.007, 20.351], [8.978, 0.653, 24.534], [3.731, 0.328, 22.714], [5.486, 8.349, 24.484], [7.221, 3.009, 20.372], [5.368, 0.227, 19.079], [5.481, 4.462, 23.017], [3.709, 9.441, 19.012], [3.742, 2.801, 20.423], [1.966, 4.212, 20.912], [5.274, 5.419, 18.98], [5.473, 0.653, 24.532], [5.556, 1.719, 20.531], [1.915, 6.928, 20.777], [7.226, 1.799, 24.116], [3.629, 4.175, 18.883], [8.977, 9.712, 23.007], [1.979, 1.709, 20.767], [8.985, 5.906, 24.538], [3.736, 3.049, 22.528], [7.214, 9.554, 18.922], [3.734, 5.575, 22.724], [1.99, 0.263, 19.275], [8.94, 3.543, 17.141], [6.188, 3.238, 16.535], [7.198, 4.585, 18.982], [8.969, 3.096, 24.492], [7.224, 3.046, 22.531], [1.98, 9.717, 23.001], [9.006, 9.401, 20.881], [0.228, 5.574, 22.723], [3.723, 8.059, 20.4], [0.151, 9.396, 18.889], [0.217, 2.818, 20.42], [8.883, 1.726, 20.518], [3.076, 2.161, 15.625], [3.566, 6.679, 18.867], [1.986, 5.513, 19.352], [5.647, 6.966, 20.237], [0.226, 8.298, 22.523], [7.234, 7.053, 24.115], [9.164, 5.308, 18.664], [7.236, 8.297, 22.526], [5.098, 3.255, 14.406], [2.397, 4.89, 13.366], [0.808, 2.957, 16.605], [6.488, 10.205, 14.269], [5.726, 8.802, 12.767], [6.963, 8.692, 15.367], [0.435, 4.147, 18.798], [7.242, 1.138, 15.203], [4.727, 0.313, 14.339], [6.592, 6.349, 12.24], [3.654, 1.443, 18.923], [0.31, 1.459, 18.905], [8.759, 6.94, 19.994], [7.074, 6.883, 16.065], [1.975, 0.143, 17.19], [4.993, 0.179, 17.014], [5.425, 4.237, 20.834], [9.031, 0.578, 17.085], [3.443, 0.422, 15.976], [0.308, 8.901, 16.567], [2.274, 9.585, 14.971], [7.651, 2.214, 16.827]]}, "structure_after_r2SCAN": {"cell_angstrom": [10.5, 10.5, 30.0], "elements": "O O O O O O Si Si Si O O O Si O Si Si Si Si O O O O O Si O O O Si O O Si O O O Si O O O Si O O Si O O O O O Si Si O Si O O O O O Si O O Si O Si O Si Si Si O O Si O O O O Hf Hf O Hf Hf O O Hf O O O Hf O O O O O O O Hf O Hf O O O O O Hf Hf O O O Hf Hf Hf O Hf O Hf O O O Hf O Hf O O O O O Hf O O O O O Hf O O Hf O Hf O O O Hf O O Hf Hf O Sr O Sr Ta O O O O O Sr O O O Ta O O O O Ta Sr O Ta", "tags": "1100110000001101000110000111010110110110110000010000101110000101010101111222211212222121212221212122212221121111211212122121111222121111111122121111111111111111111111", "positions_angstrom": [[0.686, 5.257, 15.316], [0.017, 5.692, 12.704], [2.245, 6.961, 6.247], [9.739, 0.756, 5.46], [0.997, 1.258, 11.406], [6.972, 10.112, 10.387], [4.377, 3.445, 7.028], [8.325, 4.834, 6.808], [2.793, 5.748, 7.175], [3.972, 4.904, 6.396], [1.731, 2.239, 9.098], [9.006, 8.667, 5.788], [4.374, 9.234, 11.713], [2.973, 9.201, 12.467], [6.05, 4.673, 9.036], [8.046, 0.359, 11.321], [5.438, 9.182, 6.864], [8.047, 7.608, 6.585], [8.058, 1.578, 7.231], [2.778, 3.24, 11.402], [4.396, 7.902, 10.767], [2.16, 9.079, 7.997], [0.265, 2.458, 7.036], [9.608, 6.411, 8.819], [4.755, 3.789, 8.588], [6.9, 3.944, 10.159], [1.54, 7.403, 13.938], [0.421, 10.244, 11.346], [3.973, 8.956, 6.189], [8.438, 4.269, 12.096], [6.451, 1.424, 7.108], [8.29, 1.899, 10.921], [2.877, 5.789, 10.8], [10.213, 9.863, 7.667], [9.831, 4.885, 11.506], [0.275, 3.76, 10.815], [1.187, 9.284, 5.59], [5.524, 6.039, 9.717], [3.249, 4.72, 11.966], [9.506, 5.06, 7.921], [9.388, 6.012, 10.373], [1.134, 5.802, 13.918], [5.422, 9.258, 8.507], [1.712, 4.614, 7.647], [3.032, 2.526, 6.914], [6.487, 8.022, 6.458], [5.645, 2.652, 6.396], [3.982, 6.59, 9.938], [9.346, 2.083, 6.37], [3.34, 6.514, 8.487], [2.411, 8.58, 6.461], [6.914, 4.845, 7.655], [7.77, 0.102, 12.888], [8.411, 7.38, 8.194], [1.038, 9.402, 10.122], [9.386, 10.098, 10.942], [1.458, 2.631, 10.674], [0.404, 7.352, 8.59], [8.251, 6.157, 5.871], [1.647, 2.975, 7.669], [6.047, 0.08, 6.305], [1.835, 8.933, 13.557], [5.942, 1.275, 8.641], [7.381, 3.125, 11.492], [10.173, 9.781, 6.046], [5.653, 10.465, 9.549], [8.738, 3.546, 5.887], [4.465, 10.491, 10.66], [0.667, 8.96, 8.611], [6.316, 2.542, 12.48], [0.525, 9.576, 12.825], [4.782, 4.915, 12.326], [5.412, 6.809, 17.035], [1.635, 5.021, 22.863], [8.632, 5.014, 22.869], [-0.116, 0.879, 22.572], [-0.111, 7.604, 23.964], [6.908, 8.768, 20.302], [5.117, 10.0, 20.722], [6.887, 6.13, 22.584], [8.676, 0.802, 18.957], [6.887, 0.881, 22.578], [5.138, 6.46, 24.396], [-0.132, 3.601, 22.38], [3.385, 2.351, 23.964], [8.338, 7.032, 16.945], [1.634, 1.211, 24.381], [6.866, 2.171, 18.481], [5.132, 3.649, 24.349], [1.582, 9.949, 20.707], [1.644, 8.904, 24.328], [3.403, 8.853, 22.376], [-0.12, 2.352, 23.963], [0.044, 7.163, 18.619], [3.394, 7.606, 23.964], [8.746, 4.791, 20.588], [8.639, 8.901, 24.341], [6.81, 6.359, 14.451], [1.64, 6.464, 24.387], [1.627, 3.651, 24.33], [5.139, 10.266, 22.86], [-0.186, 8.534, 20.214], [8.635, 1.206, 24.389], [3.388, 0.881, 22.57], [5.144, 8.902, 24.339], [6.884, 3.545, 20.228], [5.041, 0.752, 18.951], [5.138, 5.015, 22.872], [3.374, 9.956, 18.858], [3.406, 3.34, 20.277], [1.638, 4.749, 20.767], [4.942, 5.95, 18.833], [5.13, 1.206, 24.387], [5.232, 2.264, 20.376], [1.59, 7.463, 20.63], [6.883, 2.352, 23.971], [3.305, 4.695, 18.727], [8.634, 10.265, 22.862], [1.65, 2.234, 20.622], [8.642, 6.459, 24.393], [3.393, 3.602, 22.383], [6.88, 10.074, 18.782], [3.391, 6.128, 22.579], [1.664, 0.778, 19.13], [8.663, 3.986, 16.985], [5.925, 3.711, 16.336], [6.869, 5.094, 18.832], [8.626, 3.649, 24.347], [6.881, 3.599, 22.386], [1.637, 10.27, 22.856], [8.671, 9.954, 20.73], [-0.115, 6.127, 22.578], [3.393, 8.586, 20.256], [-0.183, 9.906, 18.742], [-0.106, 3.344, 20.292], [8.546, 2.272, 20.395], [2.79, 2.436, 15.338], [3.245, 7.205, 18.735], [1.656, 6.043, 19.202], [5.324, 7.509, 20.077], [-0.117, 8.852, 22.378], [6.891, 7.606, 23.971], [8.855, 5.812, 18.578], [6.893, 8.85, 22.381], [4.882, 3.335, 14.238], [2.421, 4.97, 13.336], [0.572, 3.242, 16.566], [6.319, 10.572, 14.143], [5.601, 9.095, 12.746], [6.761, 9.181, 15.364], [0.114, 4.644, 18.67], [6.978, 1.575, 15.055], [4.51, 0.593, 14.219], [6.518, 6.56, 12.123], [3.321, 1.964, 18.79], [-0.029, 1.959, 18.796], [8.417, 7.478, 19.876], [6.799, 7.335, 15.953], [1.634, 0.666, 17.01], [4.687, 0.684, 16.897], [5.084, 4.783, 20.687], [8.76, 1.034, 16.955], [3.167, 0.741, 15.81], [-0.173, 9.595, 16.389], [2.1, 9.74, 14.927], [7.371, 2.686, 16.679]]}, "run_times": ["melt and quench of 2 cells with the learned potential PET-MAD, 64 runs (166 atoms): 3,141 to 6,192 s each on 4 vCPUs (AMD EPYC).", "r²SCAN relaxation, 128 runs (166 atoms): 117 to 1,399 s each on 16 vCPUs (AMD EPYC, Intel Xeon).", "HSE06 single point, 4 runs (166 atoms): 472 to 750 s each on 16 vCPUs (AMD EPYC, Intel Xeon)."]}